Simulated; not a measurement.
{"formula": "Cr3Ir", "space_group": "Pm-3n", "property": "magnetic moments under pressure", "method": {"name": "r²SCAN, from cells of slightly less and more volume with the shape and atoms relaxed, at 0 K", "program": "dft", "known_error": "In our tests of r²SCAN on three strongly magnetic metals, the net moment's fall with pressure was within 12% of the measured one in two of them, but three times too small in YFe₂, and in 29 crystals whose d ln m/d ln V was 1 or more, another meta-GGA found no magnetic order in half, and typically differed by a factor of two in the rest."}, "notes": ["r²SCAN can give V, Cr or Mn moments that are too large, or that the real metal lacks, and may then make it far too soft. In one test, on ten metals in which a third or more of the atoms were of those elements and had at least 1 μB, three bulk moduli were 24 to 43% below the measured ones, and the rest within 18%.", "The values leave out spin–orbit coupling.", "The remaining notes are on the crystal's structure and ground state.", "A real form can lie above another if it is made at high pressure or temperature. DFT can also misrank two forms, as r²SCAN puts rutile above anatase, and hcp Co above bcc.", "r²SCAN puts the magnetic metals Cr, Fe and Co too low in energy beside many of their compounds, so one that has been made can seem unstable, most of all where that element is among its competing phases.", "r²SCAN can give a metal moments that are too large, or that the real one lacks, and can choose the wrong order."], "caution": "The crystal's structure or ground state is in some doubt; see the notes after the results.", "values": {"log_moment_slope_with_log_volume": 2.62, "hydrostatic_bulk_modulus_GPa": 165}, "structure": {"cell": {"a": 4.716}, "sites": [["Cr", "6c", 0.25, 0, 0.5], ["Ir", "2a", 0, 0, 0]], "relaxed_in": "r²SCAN", "starting_structure": "a measured one from the Crystallography Open Database"}, "ground_state": {"method": "r²SCAN", "program": "dft", "energy_above_hull_meV_per_atom": 89, "magnetic_order": "antiferromagnetic"}, "notes_on_the_results": {"notes": ["With 2% less and more volume (steps of 0.02 in ln V), and the shape and atoms relaxed, in the same magnetic order, the pressure changes by +3.58 and −3.02 GPa, which is a bulk modulus of 165 GPa.", "The integral of the spin density's size, which is 1.75 μB per atom, changes by −5.03% when squeezed and by +5.43% when stretched, so d ln m/d ln V is 2.62.", "The remaining notes are on the crystal's structure and ground state.", "Another structure of this formula, one built by analogy with a form of Mn₃Ir, in space group Cmcm, lies 7 meV per atom below the crystal.", "In its magnetic order, a distortion strains the crystal by up to 1.2%, which is averaged out in the structure that is given."]}, "run_times": {"this_property": ["r²SCAN relaxation in a fixed cell, 5 runs (8 atoms, 864 k-points, spin-polarised): from 29 s to 68 s (both of those: 1 step) on 16 vCPUs, summing to 4.1 min."]}}